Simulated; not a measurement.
{"formula": "MnFe4IrSi2", "space_group": "P-4m2", "property": "magnetocrystalline anisotropy and orbital moments", "method": {"name": "r²SCAN with spin–orbit coupling, in the projected form, by second variation, summed by tetrahedra, without the spins' canting", "program": "dft", "known_error": "On 20 ferromagnetic metals in our tests, given their measured structures and orders, it had the measured easy direction for 16 and the anisotropy constant within a factor of two for 10, but another order can reverse its sign. r²SCAN has no unique form for spins that can tilt. On 60 random magnets with small cells, in the DFT code but with smearing, older PAW data and coarser k-meshes, the spin–orbit part in its multicollinear form, which we trust less, differed from the projected form's by a median of 21%, and had the other sign for 6."}, "notes": ["The anisotropy field is 2K/M, the magnetic hardness is √(K/μ₀M²), and the bound on the energy product is for a coercivity as large as that field.", "With so heavy an element, second variation can be a third off a self-consistent result.", "The anisotropy is for 0 K, and includes the dipolar energy. We haven't tested the orbital moments against measurements.", "An element's sites are numbered as they come in the structure.", "The remaining notes are on the crystal's structure and ground state.", "r²SCAN puts the magnetic metals Cr, Fe and Co too low in energy beside many of their compounds, so one that has been made can seem unstable, most of all where that element is among its competing phases.", "r²SCAN can give a metal moments that are too large, or that the real one lacks, and can choose the wrong order."], "structure": {"cell": {"a": 4.098, "c": 5.634}, "sites": [["Mn", "1a", 0, 0, 0], ["Fe", "1b", 0.5, 0.5, 0], ["Fe", "1d", 0, 0, 0.5], ["Fe", "2g", 0, 0.5, 0.2376], ["Ir", "1c", 0.5, 0.5, 0.5], ["Si", "2g", 0, 0.5, 0.7531]], "relaxed_in": "r²SCAN", "starting_structure": "a calculated one from the Open Quantum Materials Database"}, "values": {"anisotropy_constant_MJ_per_m3": 2.97, "anisotropy_energy_meV_per_magnetic_atom": 0.35, "easy_axis": "c", "direction_is_clear_of_the_k_point_error": true, "anisotropy_field_T": 5.0, "magnetic_hardness_parameter": 1.29, "bound_on_the_energy_product_kJ_per_m3": 446, "spin_magnetisation_T": 1.5, "orbital_moments_μB": {"spins along c": {"Mn": 0.008, "Fe1": 0.034, "Fe2": 0.019, "Fe3": 0.049, "Ir": -0.008}, "spins along a": {"Mn": 0.014, "Fe1": 0.025, "Fe2": 0.053, "Fe3": 0.052, "Ir": -0.008}}}, "ground_state": {"method": "r²SCAN", "program": "dft", "energy_above_hull_meV_per_atom": 100, "magnetic_order": "ferromagnetic"}, "notes_on_the_results": {"notes": ["Spin–orbit coupling is added to the collinear state by second variation. In r²SCAN the spin moments within atomic spheres are Mn 2.67, Fe1 2.10, Fe2 2.30, Fe3 2.75, Ir 0.14, Si −0.08 μB. The magnetic atoms are taken to be those of Mn, Fe1, Fe2 and Fe3.", "The easy axis is c. Spins at right angles to it, along a, cost 0.351 meV per magnetic atom more, so K = 2.97 MJ/m³, to within about 0.24 from the k-points and how they are summed.", "In meV per magnetic atom, the energy along a less that along c is made of +0.312 from spin–orbit coupling in second variation with smearing, +0.043 from removing the smearing and −0.004 from the dipolar fields between the atoms (without a sample's shape). Half the change in each element's spin–orbit energy is Mn +0.011, Fe +0.010, Ir +0.253, Si +0.001. That splits what two elements cause together equally between them, and would add up to the first part if second order were exact.", "Orbital moments are means over a site's atoms, projected on orthogonalised (Löwdin) atomic orbitals, in second variation, and positive where parallel to the atom's spin.", "The dipolar part is summed over the spin density of the run without spin–orbit coupling. It leaves out each atom's field on itself, taking an atom to be all the points that lie nearest to it.", "In its projected form, r²SCAN sees the spin density only along the direction that is being tested, so a tilt of the spins away from that direction has no exchange field. Symmetry lets the spins cant when they lie along some of these directions. The projected form leaves out the energy of that canting, which can exceed the whole anisotropy, and reverse its sign.", "The finest k-mesh has 15,309 points. The directions' energies are summed on it by tetrahedra, which have no smearing but converge more slowly with the k-mesh. The density, the spin and orbital moments and the elements' shares have a Gaussian smearing of 0.1 eV. The PAW data and the cutoff, of 627 eV, are the defaults of the DFT code."]}, "run_times": {"this_property": ["r²SCAN single point (8 atoms, 567 k-points, spin-polarised): 29 s on 4 vCPUs (Intel Xeon).", "NumPy and SciPy, dipolar sum over the spin density: 3 s on 4 vCPUs (Intel Xeon).", "r²SCAN single point with force-theorem magnetic anisotropy, continued from the converged state, 2 runs (8 atoms, 567 k-points, spin-polarised): 5.5 min (4,536-point k-mesh for the non-self-consistent bands) and 17 min (15,309-point k-mesh for the non-self-consistent bands) on 4 vCPUs (Intel Xeon).", "Together these used 92 vCPU-minutes."]}}